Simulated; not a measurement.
{"formula": "Bi2ZnO4", "space_group": "C2/m", "property": "phonon spectrum", "method": {"name": "harmonic phonons by finite displacements in r²SCAN+rVV10", "program": "The DFT code for the forces and phonopy 4.13 for the interpolation, with our own scripts for the force constants and sums", "known_error": "In our tests of r²SCAN on insulators without moments, the highest optical frequency at Γ, without any longitudinal shift, was typically 1.3% from the measured one (91 crystals) and the entropy at 298 K 1.2% (62), with nine in ten within about 6 and 4%, but one soft polar mode was 30% too low."}, "notes": ["The force constants are from frozen waves at 6 distinct wavevectors, on a superlattice that is at least 6 Å across. One further wave was calculated apart, and the interpolation doesn't use it.", "The LO–TO splitting is from Born charges and ε∞ found by perturbation theory with r²SCAN.", "The optical frequencies at Γ are without the shift of the longitudinal modes.", "The sums over the modes are given whether or not the crystal survives to each temperature, and leave out anharmonicity and thermal expansion.", "An instability between the calculated wavevectors could be missed, as could a weak one to a uniform strain.", "The Debye temperature is that of a Debye spectrum with the same mean frequency, and can lie far from the usual one, which rests on the sound waves.", "The dispersion's lines are in the reciprocal axes of the conventional cell, and run from Γ up to the wave that doubles the primitive cell. A point with * is interpolated, which is least sure for the lowest branches, and can make a real mode imaginary. At ζ = 0 the longitudinal modes have their shift for that direction. On a superlattice under 10 Å across, a low mode with * can be off by half or more, as one was in our test of HfVGe. Here the interpolation may well make the lowest modes too soft.", "Wavevectors q are in the reciprocal axes of the conventional cell.", "The vibrations are calculated without spin–orbit coupling, which can shift them with such heavy atoms.", "The remaining notes are on the crystal's structure and ground state.", "The gap of an oxide of Zn, Cd, In or tetravalent Sn in r²SCAN+rVV10 is often half the real one."], "caution": "Some of these results are doubtful; see the notes after them.", "values": {"has_imaginary_modes": false, "highest_frequency_cm-1": 586, "optical_frequencies_at_gamma_cm-1": [54, 60, 107, 110, 136, 138, 143, 271, 285, 293, 373, 392, 402, 404, 472, 472, 506, 521], "highest_longitudinal_frequency_at_gamma_cm-1": 586, "frequencies_at_zone_boundary_cm-1": {"q = (1, 0, 1/2)": [27, 28, 57, 71, 74, 85, 111, 143, 154, 239, 285, 303, 341, 379, 401, 402, 404, 485, 492, 526, 533], "q = (0, 0, 1/2)": [37, 47, 50, 60, 75, 83, 133, 133, 148, 187, 274, 284, 293, 373, 416, 417, 433, 470, 489, 507, 581], "q = (1, 0, 0)": [39, 41, 42, 63, 74, 100, 106, 153, 157, 231, 232, 291, 309, 356, 384, 395, 413, 474, 491, 528, 561], "q = (1/2, 1/2, 1/2)": [45, 49, 80, 104, 107, 118, 140, 149, 168, 208, 250, 258, 327, 349, 369, 387, 443, 474, 477, 512, 514], "q = (1/2, 1/2, 0)": [62, 70, 72, 112, 114, 121, 149, 154, 176, 183, 254, 273, 346, 362, 377, 391, 441, 458, 477, 495, 523]}, "dispersion_cm-1": {"(ζ, 0, 0)": {"ζ = 0": [0, 0, 0, 54, 60, 110, 116, 136, 143, 199, 281, 285, 293, 385, 392, 402, 404, 472, 498, 506, 569], "ζ = 1/4*": [10, 11, 33, 53, 63, 101, 121, 129, 144, 204, 275, 288, 295, 380, 392, 400, 409, 467, 500, 510, 568], "ζ = 1/2*": [21, 24, 51, 59, 68, 92, 116, 132, 147, 212, 264, 290, 301, 370, 392, 396, 414, 463, 499, 519, 565], "ζ = 3/4*": [31, 36, 47, 65, 73, 97, 107, 148, 151, 219, 250, 291, 307, 360, 387, 395, 414, 469, 495, 525, 562], "ζ = 1": [39, 41, 42, 63, 74, 100, 106, 153, 157, 231, 232, 291, 309, 356, 384, 395, 413, 474, 491, 528, 561]}, "(0, ζ, 0)": {"ζ = 0": [0, 0, 0, 60, 76, 107, 110, 136, 138, 271, 285, 293, 352, 373, 392, 404, 471, 472, 506, 518, 521], "ζ = 1/4*": [17, 60, 76, 100, 108, 109, 135, 147, 166, 227, 234, 310, 366, 380, 385, 386, 453, 456, 481, 518, 519], "ζ = 1/2*": [61, 72, 80, 103, 116, 131, 134, 160, 164, 205, 221, 308, 326, 370, 372, 392, 441, 463, 476, 502, 514], "ζ = 3/4*": [46, 71, 72, 92, 100, 106, 141, 144, 166, 254, 260, 271, 319, 356, 375, 404, 408, 494, 498, 503, 516], "ζ = 1": [39, 41, 42, 63, 74, 100, 106, 153, 157, 231, 232, 291, 309, 356, 384, 395, 413, 474, 491, 528, 561]}, "(0, 0, ζ)": {"ζ = 0": [0, 0, 0, 54, 60, 110, 136, 136, 143, 192, 275, 285, 293, 392, 402, 404, 447, 472, 482, 506, 583], "ζ = 1/8*": [14, 15, 24, 53, 60, 108, 134, 137, 144, 191, 274, 285, 293, 387, 406, 406, 445, 471, 483, 506, 582], "ζ = 1/4*": [25, 30, 46, 52, 60, 102, 132, 136, 146, 190, 273, 285, 293, 380, 409, 411, 441, 470, 486, 507, 582], "ζ = 3/8*": [34, 42, 51, 60, 63, 92, 132, 135, 147, 188, 273, 284, 293, 375, 414, 415, 436, 470, 488, 507, 582], "ζ = 1/2": [37, 47, 50, 60, 75, 83, 133, 133, 148, 187, 274, 284, 293, 373, 416, 417, 433, 470, 489, 507, 581]}}, "density_of_states": {"bin_width_cm-1": 40, "percent_of_modes": [4, 12, 12, 12, 3, 4, 5, 6, 3, 11, 6, 6, 10, 3, 1]}, "mean_frequency_cm-1": 265, "mean_frequency_by_element_cm-1": {"Bi": 107, "Zn": 156, "O": 371}, "debye_temperature_of_the_mean_frequency_K": 508, "widest_gap_cm-1": 0, "zero_point_energy_meV_per_atom": 49.2, "vibrational_free_energy_meV_per_atom": {"50 K": 48, "100 K": 45, "200 K": 29, "298 K": 4, "600 K": -110, "1000 K": -319}, "vibrational_entropy_J_per_K_mol_atoms": {"50 K": 4.1, "100 K": 10.0, "200 K": 20.0, "298 K": 27.9, "600 K": 43.8, "1000 K": 56.1}, "isochoric_heat_capacity_J_per_K_mol_atoms": {"50 K": 6.0, "100 K": 11.2, "200 K": 18.0, "298 K": 21.1, "600 K": 23.8, "1000 K": 24.5}, "isochoric_specific_heat_at_298_K_J_per_g_K": 0.27, "mean_on_site_force_constant_N_per_m": {"Bi": 224, "Zn": 134, "O": 143}, "rms_displacement_along_one_axis_at_298_K_Å": null, "rms_displacement_along_one_axis_at_0_K_Å": null, "rms_displacement_by_axis_at_298_K_Å": null}, "structure": {"cell": {"a": 10.231, "b": 3.401, "c": 6.598, "beta": 116.25}, "sites": [["Bi", "4i", 0.1994, 0, 0.7242], ["Zn", "2a", 0, 0, 0], ["O", "4i", 0.17, 0, 0.3027], ["O", "4i", 0.3763, 0, 0.0579]], "relaxed_in": "r²SCAN+rVV10", "starting_structure": "a calculated one from the Materials Project"}, "ground_state": {"method": "r²SCAN+rVV10", "program": "dft", "energy_above_hull_meV_per_atom": 57, "magnetic_order": "none"}, "notes_on_the_results": {"notes": ["No mode is imaginary at the wavevectors that were calculated. Between them the interpolation dips to 25i cm⁻¹ in a few modes, which is probably its own error. Calculated directly at q = (3/4, 1/4, −1/2), where it gave 19i, the lowest mode is 36 cm⁻¹. At its other dips, calculated directly, the lowest mode is 23 cm⁻¹ at q = (1/8, 1/8, 0).", "The zone's boundary is listed only where a wave doubles the cell. The softest mode there has 62% of its kinetic energy on Bi and 36% on Zn, and moves the atoms mostly along b. Zn moves furthest.", "The spectrum has no gap wider than 6 cm⁻¹.", "The displacements are unsettled and may be far off, and the sums at 50 to 200 K are less sure than the rest, since they rest on the longest waves, which the interpolation makes too soft.", "The remaining notes are on the crystal's structure and ground state.", "The crystal's relaxation began in space group P-1 with 14 atoms in the primitive cell, and ended within 0.03 Å of the higher symmetry of space group C2/m."]}, "run_times": {"this_property": ["r²SCAN+rVV10 single point, 19 runs (7 atoms, 288 k-points): 12 to 22 s each on 4 vCPUs (AMD EPYC), summing to 6.2 min.", "r²SCAN+rVV10 single point, 70 runs: from 10 s (14 atoms, 144 k-points) to 1.7 min (56 atoms, 36 k-points) on 16 vCPUs (AMD EPYC), summing to 29 min.", "r²SCAN DFPT permittivity and Born charges with their ground state (7 atoms, 160 k-points, further k-points of its own for the field's response): 14 s on 16 vCPUs (AMD EPYC).", "phonopy, phonon spectrum and thermal properties from given force constants (7 atoms): 3 s on 4 vCPUs (AMD EPYC).", "phonopy, phonon density of states from given force constants (7 atoms): 3 s on 4 vCPUs (AMD EPYC).", "phonopy, phonon dispersion from given force constants (7 atoms): 2 s on 4 vCPUs (AMD EPYC).", "Together these used 8.1 vCPU-hours."]}}